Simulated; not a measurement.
{"formula": "Ag2OF2", "space_group": "C2/m", "property": "effective masses", "method": {"name": "r²SCAN without spin–orbit coupling or phonons, as the bare bands' conductivity masses, averaged over each edge's carriers at 300 K", "program": "The DFT code and BoltzTraP2 26.3.1", "known_error": "We have no test on magnets or on bands as narrow as its electrons', whose masses depend strongly on the functional, and whose real carriers often hop as small polarons."}, "notes": ["A carrier's mass is the harmonic mean over directions.", "The distance to the next band is the least at one k-point, among the states within 0.1 eV of the edge.", "The moments are held in their order, which a real crystal may have lost at 300 K. Another order, even of nearly the same energy, can halve or double a heavy mass.", "Values are capped at 50 mₑ. A heavier mass is only rough, and the interpolation's noise can make it far too light.", "The remaining notes are on the crystal's structure and ground state.", "Where the moments lie on non-metals, the gap in r²SCAN can be far narrower than a hybrid functional's.", "r²SCAN can choose the wrong magnetic order, or give one to a crystal that really has none."], "caution": "Some of these results are doubtful; see the notes after them.", "structure": {"cell": {"a": 14.534, "b": 3.359, "c": 6.675, "beta": 107.65}, "sites": [["Ag", "4i", 0.1457, 0, 0.3418], ["Ag", "4i", 0.1722, 0, 0.864], ["O", "4i", 0.0021, 0, 0.5951], ["F", "4i", 0.3143, 0, 0.3796], ["F", "4i", 0.3621, 0, 0.9173]], "relaxed_in": "r²SCAN", "starting_structure": "a calculated one from the Alexandria database"}, "values": {"electron_mass_mₑ": 3.0, "electron_masses_by_direction_mₑ": {"at 7° from a": 2.3, "along b": 2.5, "at 7° from the normal to the ab plane": 6.2}, "electron_density_of_states_mass_mₑ": 2.3, "effective_density_of_conduction_states_at_300_K_per_cm3": 8.9e+19, "distance_to_the_next_conduction_band_of_its_spin_eV": 0.26, "hole_mass_mₑ": 1.5, "hole_masses_by_direction_mₑ": {"along c": 0.96, "along b": 0.97, "normal to the bc plane": "over 50"}, "hole_density_of_states_mass_mₑ": 5.7, "effective_density_of_valence_states_at_300_K_per_cm3": 3.4e+20, "distance_to_the_next_valence_band_of_its_spin_eV": 0.0}, "ground_state": {"method": "r²SCAN", "program": "dft", "energy_above_hull_meV_per_atom": 63, "magnetic_order": "antiferromagnetic"}, "notes_on_the_results": {"notes": ["Holes: 0.96 mₑ along c, 0.97 along b and 3000 normal to the bc plane, with a harmonic mean of 1.45. Their density-of-states mass, with all bands and valleys, is 5.66 mₑ. Two bands of one spin meet at the edge.", "The gap of these bands, 0.53 eV, is well under HSE06's, 1.58, so their edges may be other states than the real ones, or have other shapes.", "The magnetic cell is twice as large as the crystal's primitive cell. That folds the bands, so the next band can be the same one, brought from another wavevector.", "The remaining notes are on the crystal's structure and ground state.", "The crystal's relaxation began in space group P-1 with 10 atoms in the primitive cell, and ended within 0.03 Å of the higher symmetry of space group C2/m."]}, "run_times": {"this_property": ["r²SCAN single point with band energies, 5 runs (20 atoms, 150 k-points, spin-polarised): from 48 s (bands at 91 k-points) to 89 s (bands at 320 k-points) on 16 vCPUs (AMD EPYC), summing to 6.1 min.", "BoltzTraP2, band interpolation and Boltzmann transport (20 atoms, 14 bands, 623 irreducible k-points): 9 s on 4 vCPUs (AMD EPYC).", "Together these used 98 vCPU-minutes."]}}